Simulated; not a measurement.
{"formula": "AgIr(SO4)2", "space_group": "C2/m", "property": "spin–orbit splittings at the band edges", "method": {"name": "r²SCAN with spin–orbit coupling", "program": "dft", "known_error": "In our tests on 11 semiconductors with no atom heavier than tellurium, r²SCAN's split-off energies were typically 5% under the measured ones (in Carrier and Wei, arXiv:cond-mat/0403409), while its gaps are usually too narrow, and its spin splittings have had only one test against measurement (Sakano et al., arXiv:1205.3005)."}, "notes": ["The bands, and so the gap, were made self-consistent with spin–orbit coupling, with no atom moved.", "The crystal has an inversion, which with time reversal keeps every level twofold, so no band's spins are split.", "Coordinates of k are in the reciprocal axes of the conventional cell.", "The remaining notes are on the crystal's structure and ground state.", "r²SCAN puts Cu's and Ag's filled d levels too high, so such a compound's gap is typically 0.8 to 1.5 eV too narrow, and can close."], "values": {"r²SCAN_gap_without_the_coupling_eV": 2.18, "r²SCAN_gap_with_the_coupling_eV": 2.17, "valence_top_at": "near k = (0.02, 0.49, 0.02)", "conduction_bottom_at": "zone-boundary point k = (0.5, 0.5, −0.5)", "valence_spin_splitting_meV": 0, "valence_spin_splitting_coefficient_α_eV_Å": 0, "conduction_spin_splitting_meV": 0, "conduction_spin_splitting_coefficient_α_eV_Å": 0}, "structure": {"cell": {"a": 7.971, "b": 5.164, "c": 7.334, "beta": 93.21}, "sites": [["Ag", "2a", 0, 0, 0], ["Ir", "2c", 0, 0, 0.5], ["S", "4i", 0.3666, 0, 0.7143], ["O", "4i", 0.2544, 0, 0.5464], ["O", "4i", 0.2884, 0, 0.8865], ["O", "8j", 0.0209, 0.2643, 0.2932]], "relaxed_in": "r²SCAN", "starting_structure": "a calculated one, made by putting other elements into a structure from the Materials Project or the Crystallography Open Database and relaxing it with the learned potential PET-OMat"}, "ground_state": {"method": "r²SCAN", "program": "dft", "energy_above_hull_meV_per_atom": 0, "magnetic_order": "none"}, "notes_on_the_results": {"notes": ["Without the coupling, neither edge is a threefold level that lies clear of the other bands, so no split-off energy is given."]}, "run_times": {"this_property": ["r²SCAN+SOC single point with band energies (12 atoms, 64 k-points, with a search for the band edges over many further k-points): 5 s on 16 vCPUs (AMD EPYC)."]}}